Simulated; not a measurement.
{"formula": "Zn2Ti3O8", "space_group": "P4_332", "property": "point defect", "of": {"defect": "Li on Zn's site"}, "method": {"name": "DD-RSH-CAM supercell at one k-point, with the atoms held where r²SCAN left them after a search in PBEsol, and corrected for its size", "program": "VASP 6.6.1, with our DFT code for the band gap and the permittivities, and pydefect 0.10.1 for the correction", "known_error": "Four deep acceptors' levels were 0.4 to 1.2 eV deeper than measured."}, "notes": ["VASP then ran DD-RSH-CAM on four of the defect's structures and on the perfect cell, with the atoms held. Those are the states that were stable in r²SCAN or might become so, and the hybrid hasn't tested any other charge. The valence-band top is the perfect cell's highest level, moved by r²SCAN's step from its k-point to the true top, and the gap of 5.8 eV is DD-RSH-CAM's by our DFT code. DD-RSH-CAM's share of exact exchange falls from 100% at short range to 20% at long range, which is the inverse of the crystal's electronic permittivity, and is half way between at 0.3 Å. Where a band edge is made of d levels whose shell isn't full, DD-RSH-CAM's gap can be far too wide: by 1 to 3 eV in the monoxides from MnO to NiO (Liu et al., 2020, J. Phys.: Condens. Matter 32, 015502). In our tests it is 0.7 eV too wide in TiO₂, whose shell is empty, and in LiCoO₂, whose cobalt has no moment, it is 6.5 eV where HSE06 gives 4.2.", "Only the nearest neighbours are listed, so longer bonds may be left out.", "The remaining notes are on the crystal's structure and ground state.", "In a wide-gap oxide of Ti, V, Nb, Ta, Mo or W, the gap in r²SCAN is typically 0 to 15% below the measured edge of absorption, by our tests."], "caution": "Some of these results are doubtful; see the notes after them.", "structure": {"cell": {"a": 8.375}, "sites": [["Zn", "8c", 0.2565, 0.2565, 0.2565], ["Ti", "12d", 0.125, 0.3628, 0.8872], ["O", "8c", 0.3916, 0.3916, 0.3916], ["O", "24e", 0.1071, 0.1397, 0.3911]], "relaxed_in": "r²SCAN", "starting_structure": "a calculated one from the Open Quantum Materials Database"}, "values": {"host_band_gap_eV": 5.8, "stable_charges": null, "transition_levels": [{"charges": "+2/0", "above_valence_band_eV": null, "below_conduction_band_eV": null}, {"charges": "0/-1", "above_valence_band_eV": 1.81, "below_conduction_band_eV": 4.0}]}, "ground_state": {"method": "r²SCAN", "program": "our DFT code", "energy_above_hull_meV_per_atom": 0, "magnetic_order": "none"}, "notes_on_the_results": {"notes": ["Charges from +3 to −1 were calculated, in a supercell of 104 atoms whose images lie 11.8 Å apart. There, at one mean-value k-point, away from Γ, VASP relaxed 15 defect structures with PBEsol, and then, with r²SCAN, the best at each charge that the defect held. A relaxation stops, often at its first step in the second functional, once it is predicted to gain under 4 meV more in the first or 8 meV in the second, and that gain is counted. One that runs out of steps may have up to 50 meV left. The size correction (after Kumagai and Oba) uses a static permittivity of 23.", "The study in r²SCAN has these doubts. The closed shell at a charge of +1 came out unstable beside a stable open one, from whose structure it wasn't started. So a lower form or spin of it may have been missed, and its energy and levels aren't settled. The hybrid ran only on its structures, so a level beside a charge of +1 isn't settled here either.", "As the Fermi level rises through the gap, the defect's charge seems to go from +2 to 0, then −1. (+2/0) isn't settled, and came out 1.73 eV above the valence-band top and 4.07 eV below the conduction-band bottom. It takes more than one electron at once (negative U), and there the charge +1 lies 0.15 eV higher. (0/−1) lies 1.81 eV above the valence-band top and 4.00 eV below the conduction-band bottom.", "Counting from the valence-band top, the study from r²SCAN's energies, in HSE06's gap of 4.4 eV, has (+2/−1) at 0.80 eV. That puts (+2/−1) 3.61 eV below HSE06's conduction-band bottom. Not all of that study's levels are settled.", "At a charge of −1, it has 4 O at 1.98 Å, where Zn had 4 O at 1.95 Å. At a charge of 0, with one unpaired electron and 80% of the atoms' spin on one O, it has 4 O at 1.95 to 1.99 Å, where Zn had 4 O at 1.95 Å. At a charge of +2, with one unpaired electron and 94% of the atoms' spin on two O, it has 4 O at 1.88 to 2.14 Å, where Zn had 4 O at 1.95 Å, and lies 0.3 Å off the site, and one O atom has moved 1.0 Å off its site, and two O have formed a bond of 1.34 Å.", "At a charge of +1, DD-RSH-CAM leaves a force of 1.7 eV/Å, net of any in the perfect cell, on an atom of a localised state that misses being stable by 0.15 eV, so that state might gain up to some tenths of an eV by relaxing.", "The remaining notes are on the crystal's structure and ground state.", "Learned potentials relaxed some other structures of this formula and put them higher, and DFT didn't calculate them, so one may still be lower."]}, "run_times": {"this_property": ["Our DFT code, r²SCAN DFPT permittivity and Born charges with their ground state (52 atoms, 3×3×3 k-mesh, further k-points of its own for the field's response): 40 s on 16 vCPUs (AMD EPYC).", "Our DFT code, RPA@r²SCAN dielectric matrix at one q-point with its ground state (52 atoms, 1 k-point, 2,451 empty bands, 100 eV screening cutoff): 3.8 min on 16 vCPUs (Intel Xeon).", "Our DFT code, DD-RSH-CAM single point (52 atoms, 3×3×3 k-mesh): 4.3 min on 16 vCPUs (AMD EPYC).", "Our DFT code, DD-RSH-CAM's screened stand-in single point with band energies (52 atoms, 3×3×3 k-mesh, bands at 1 k-point): 5.2 min on 32 vCPUs (Intel Xeon).", "Our DFT code, r²SCAN single point (52 atoms, 3×3×3 k-mesh): 46 s on 4 vCPUs (Intel Xeon Platinum 8259CL).", "Our DFT code, HSE06 single point with band energies (52 atoms, 3×3×3 k-mesh, bands at 1 k-point): 3.3 min on 32 vCPUs (AMD EPYC).", "Our DFT code, r²SCAN single point with band energies (52 atoms, 32 k-points, bands at 4 k-points): 13 s on 16 vCPUs (AMD EPYC).", "Our DFT code, r²SCAN DFPT Γ-point phonons, permittivity and Born charges with their ground state (52 atoms, 3×3×3 k-mesh, further k-points of its own for the field's response): 6.8 min on 4 vCPUs (AMD EPYC 9R45).", "pydefect, finite-size charge corrections, 21 runs: 2 to 4 s each on 4 vCPUs (AMD EPYC), summing to 57 s.", "Its runs, timed or not, include those on the perfect crystal, and the semilocal search for the defect's structures."]}}